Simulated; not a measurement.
{"formula": "MnIrBr6", "space_group": "P-31m", "property": "plasma frequency and Fermi velocity", "method": {"name": "r²SCAN+U+rVV10 (U = 1.7 eV on Mn)", "program": "The DFT code and BoltzTraP2 26.3.1", "known_error": "In our tests on 28 metals, its plasma frequencies missed the measured ones by 13% in the median and were mostly too high, most of all in the magnets Fe and FeSn, at 1.7 and 2.6 times the measured."}, "notes": ["BoltzTraP2 interpolated the bands from 286 irreducible k-points. The sums over the Fermi surface are at 300 K, without spin–orbit coupling. The plasma frequency is Drude's, unscreened. All electrons are taken to have one mean free path λ, which isn't calculated. Correlations that make electrons heavier are left out.", "These figures depend on the U, and this method can leave a real Mott insulator metallic.", "These are the figures of the magnetic order that is given, and can change much with that order.", "The remaining notes are on the crystal's structure and ground state.", "The magnetic orders were compared without spin–orbit coupling, which is strong on Ir, and can change which is lowest.", "r²SCAN+U+rVV10 can choose the wrong magnetic order, or give one to a crystal that really has none."], "caution": "The crystal's structure or ground state is in some doubt; see the notes after the results.", "structure": {"cell": {"a": 6.393, "c": 6.301}, "sites": [["Mn", "1a", 0, 0, 0], ["Ir", "1b", 0, 0, 0.5], ["Br", "6k", 0.3142, 0, 0.267]], "relaxed_in": "r²SCAN+U+rVV10 (U = 1.7 eV on Mn)", "starting_structure": "a calculated one from the Alexandria database"}, "values": {"plasma_frequency_eV": 1.37, "rms_fermi_velocity_1e5_m_per_s": 1.94, "resistivity_times_mean_free_path_1e-16_ohm_m2": 56.0, "lowest_plasma_frequency_eV": 1.01, "highest_plasma_frequency_eV": 1.9, "resistivity_times_mean_free_path_along_best_axis_1e-16_ohm_m2": 31.7, "resistivity_times_mean_free_path_along_worst_axis_1e-16_ohm_m2": 90.6, "spin_polarisation_of_current_percent": 100}, "ground_state": {"method": "r²SCAN+U+rVV10", "program": "dft", "energy_above_hull_meV_per_atom": 47, "magnetic_order": "ferrimagnetic"}, "notes_on_the_results": {"notes": ["The plasma frequency is 1.01 eV in the ab plane and 1.90 along c, with a root mean square of 1.37.", "The resistivity times λ is 90.6 × 10⁻¹⁶ Ω m² in the ab plane and 31.7 along c, with a harmonic mean of 56.0.", "The mean plasma frequency is 1.37 eV for the majority spin and 0.00 eV for the minority spin, which add in squares. In these sums the two spins have 0.54 and 0.00 states per eV and atom. With one relaxation time, the current's spin polarisation is 100%, in favour of the majority spin.", "The remaining notes are on the crystal's structure and ground state.", "The crystal's relaxation began in space group C2/m with 8 atoms in the primitive cell, and ended within 0.03 Å of the higher symmetry of space group P-31m.", "The crystal comes out as a metal with its U, which suits insulators: a U favours moments, and an order of charges or orbitals that would open a gap can be missed.", "Spin–orbit coupling takes the ground state's density of states at the Fermi level from 0.52 to 0.31 per eV per atom. So large a change may come from a sharp peak, and is then unreliable."]}, "run_times": {"this_property": ["r²SCAN+U+rVV10 single point with band energies, 3 runs (8 atoms, 448 k-points, spin-polarised): from 30 s (bands at 286 k-points) to 68 s (bands at 320 k-points) on 16 vCPUs (Intel Xeon), summing to 2.3 min.", "BoltzTraP2, band interpolation and Boltzmann transport, 2 runs (8 atoms, 6 bands): 3 s (107 irreducible k-points) and 3 s (286 irreducible k-points) on 4 vCPUs (AMD EPYC).", "Together these used 37 vCPU-minutes."]}}